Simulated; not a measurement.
{"formula": "CeRhSb", "space_group": "Pnma", "property": "electric field gradients and quadrupole couplings", "method": {"name": "r²SCAN", "program": "dft", "known_error": "In our tests on 74 crystals, none a known magnet or with a U, 83 quadrupole couplings lay typically 10% from the measured ones, but small ones can be far off, and in four salts with nearly degenerate d orbitals Fe's Mössbauer splittings were mostly 1.6 to 3 times too large."}, "notes": ["The gradients are for atoms at rest. Vzz is the tensor's principal value of largest size. A coupling is the size of eQVzz/h, for the isotope's tabulated quadrupole moment Q (Stone, IAEA, INDC(NDS)-0833, 2021).", "Spin–orbit coupling is left out, which can move the gradients at and beside Ce and Sb. In our tests it moved some heavy elements' by next to nothing, and Bi's in Bi₂Se₃ by over half.", "The gradients are those of the magnetic state, whose order, uneven filling of the orbitals or slight distortion can give a site a gradient or an asymmetry that the structure's symmetry forbids. Where it makes a site's atoms differ, the largest is given. An NQR line leaves out the hyperfine field of that order, which would split it.", "The remaining notes are on the crystal's structure and ground state.", "r²SCAN leaves the 4f electron of trivalent Ce at the Fermi level, which can make an insulator a metal. A partly filled 4f shell has several states in r²SCAN, and a calculation can end in one that is up to 0.1 eV per atom above the lowest.", "r²SCAN can give a metal moments that are too large, or that the real one lacks, and can choose the wrong order."], "caution": "Some of these results are doubtful; see the notes after them.", "values": {"sites": {"Ce": {"Vzz_1e21_V_per_m2": null}, "Rh": {"Vzz_1e21_V_per_m2": 5.57, "asymmetry": 0.56}, "Sb": {"Vzz_1e21_V_per_m2": 7.16, "asymmetry": 0.02, "Vzz_axis": "at 79° to its shortest bond (to Rh)", "isotope": "121Sb", "quadrupole_coupling_size_MHz": 94.0, "highest_NQR_line_MHz": 28.2}}}, "structure": {"cell": {"a": 7.437, "b": 4.66, "c": 7.811}, "sites": [["Ce", "4c", 0.0155, 0.25, 0.1998], ["Rh", "4c", 0.2967, 0.25, 0.92], ["Sb", "4c", 0.1854, 0.25, 0.5906]], "relaxed_in": "r²SCAN", "starting_structure": "a measured one from the Crystallography Open Database"}, "ground_state": {"method": "r²SCAN", "program": "dft", "energy_above_hull_meV_per_atom": 0, "magnetic_order": "antiferromagnetic"}, "notes_on_the_results": {"notes": ["In 10²¹ V/m², Vzz comes out as +4.04 (asymmetry 0.09) at Ce. That isn't given as a value, since the f shell may be partly filled, and this calculation can't be relied on for which of its orbitals are filled.", "Among the atoms of Sb, Vzz lies along 2 different directions.", "By Löwdin's projections, Sb's p orbital along the axis of Vzz holds 1.16 electrons, and the two across it 1.19 each on average. These counts move charge from anions to cations, so they compare only between sites with like neighbours, and to about 0.03 electron. In our tests an imbalance of under 0.2 electron followed the gradient poorly.", "At Rh, a coarser mesh of k-points may change the gradient by up to a quarter, or by 0.04 × 10²¹ V/m² where it is small.", "The remaining notes are on the crystal's structure and ground state.", "A further run with spin–orbit coupling ended with markedly other moments than the ground state's, which may or may not be the coupling's doing."]}, "run_times": {"this_property": ["r²SCAN single point with electric field gradients, 2 runs (24 atoms, spin-polarised): 3.9 min (160 k-points) and 8.6 min (360 k-points) on 16 vCPUs (AMD EPYC).", "r²SCAN single point (24 atoms, 192 k-points, spin-polarised): 6.1 min on 16 vCPUs (AMD EPYC).", "Together these used 5.0 vCPU-hours."]}}